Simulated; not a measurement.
{"formula": "BaSrZr2O6", "space_group": "Cmmm", "property": "lattice thermal conductivity", "of": {"temperature_K": 300}, "method": {"name": "harmonic phonons by finite displacements in r²SCAN", "program": "Our DFT code for the forces and phonopy 4.13 for the interpolation, with our own scripts for the force constants and sums", "known_error": "In our tests of r²SCAN, 11 of 136 crystals with a measured structure had an imaginary mode, and in 7 crystals whose lowest mode was at 20i to 73i cm⁻¹, VASP's lay within 9 cm⁻¹ of it."}, "notes": ["Wavevectors q are in the reciprocal axes of the conventional cell.", "The remaining notes are on the crystal's structure and ground state.", "The gap in r²SCAN is typically 20 to 30% too narrow, by our tests."], "caution": "Some of these results are doubtful; see the notes after them.", "structure": {"cell": {"a": 8.279, "b": 8.332, "c": 4.196}, "sites": [["Ba", "2a", 0, 0, 0], ["Sr", "2b", 0.5, 0, 0], ["Zr", "4f", 0.25, 0.25, 0.5], ["O", "4e", 0.25, 0.25, 0], ["O", "4h", 0.2881, 0, 0.5], ["O", "4j", 0, 0.218, 0.5]], "relaxed_in": "r²SCAN", "starting_structure": "a calculated one from the Materials Project"}, "values": {"conductivity_W_per_m_K": null}, "ground_state": {"method": "r²SCAN", "program": "our DFT code", "energy_above_hull_meV_per_atom": 22, "magnetic_order": "none"}, "notes_on_the_results": {"notes": ["No conductivity was calculated, since the Boltzmann equation needs every phonon to be real.", "There are imaginary modes at 3 of the 8 wavevectors that were calculated. The lowest calculated mode is 107i cm⁻¹ at q = (0, 0, 1/2). It has 90% of its kinetic energy on O. O moves furthest. So the crystal would distort at 0 K, unless zero-point motion prevents it. Heat can make such a structure stable, which harmonic phonons can't show."]}, "run_times": {"this_property": ["Our DFT code, r²SCAN single point, 54 runs: from 8 s (10 atoms, 64 k-points) to 23 s (20 atoms, 32 k-points) on 4 vCPUs (AMD EPYC), summing to 14 min.", "Our DFT code, r²SCAN single point, 18 runs (40 atoms, 16 k-points): 13 to 17 s each on 16 vCPUs (AMD EPYC), summing to 4.3 min.", "Our DFT code, r²SCAN DFPT permittivity and Born charges with their ground state (10 atoms, 64 k-points, further k-points of its own for the field's response): 9 s on 16 vCPUs (AMD EPYC).", "phonopy, phonon spectrum and thermal properties from given force constants (10 atoms): 3 s on 4 vCPUs (AMD EPYC).", "phonopy, phonon density of states from given force constants (10 atoms): 2 s on 4 vCPUs (AMD EPYC).", "Together these used 2.1 vCPU-hours."]}}